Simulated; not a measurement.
{"formula": "Bi5Se8", "space_group": "F-43m", "property": "electron–phonon coupling and superconductivity", "method": {"name": "An attempt at harmonic phonons and their coupling to the electrons by linear response in r²SCAN, without spin–orbit coupling, and then at the isotropic Eliashberg equations, with an assumed μ* of 0.13, the conventional value (arXiv:cond-mat/9604124), which we take at the phonons' root mean square energy", "program": "dft"}, "notes": ["The second relaxation and the linear response have no dispersion forces."], "caution": "Some of these results are doubtful; see the notes after them.", "structure": {"cell": {"a": 11.97}, "sites": [["Bi", "4a", 0, 0, 0], ["Bi", "16e", 0.3839, 0.3839, 0.3839], ["Se", "16e", 0.1309, 0.1309, 0.1309], ["Se", "16e", 0.6215, 0.6215, 0.6215]], "relaxed_in": "r²SCAN+rVV10", "starting_structure": "a calculated one from the Alexandria database"}, "values": {"electron_phonon_coupling_lambda": null, "superconducting_temperature_K": null}, "ground_state": {"method": "r²SCAN+rVV10", "program": "dft", "energy_above_hull_meV_per_atom": 115, "magnetic_order": "none"}, "notes_on_the_results": {"notes": ["No value is given. It is a semimetal or a poor metal, with a plasma energy of 0.9 eV in r²SCAN, whose few carriers depend too much on the functional and the mesh.", "The run's numbers follow all the same. They may be far off.", "The DFT code relaxed the crystal again in r²SCAN, where its volume is 2.6% larger. Linear response gave its harmonic phonons and their coupling to the electrons, on a mesh that stands for a supercell 12 Å wide. The electrons' smearing of 0.4 eV, with which the phonons were calculated, can hide a weak charge-density wave. For the sums over the Fermi surface, the phonons and their coupling were interpolated onto a much denser mesh.", "Coupling: λ = 1.83, with 0.80 states per eV per atom at r²SCAN's Fermi level. The density of states is averaged over much less than 0.1 eV, and a mean over that range differs from it. The phonons that couple have a logarithmic mean of 6.5 meV and a root mean square of 9.5 meV, so λ⟨ω²⟩ = 164 meV². That product goes inversely as the mass of the atoms that move, so it weighs light atoms most, and compares the strength of scattering only between crystals of like masses. The highest phonon is 21.9 meV.", "Phonons under 9.0 meV give half of λ. By wavevector, the 42% of the zone that couples most strongly gives half. The three lowest of the 39 branches give 26%. By the atoms that move, Bi gives 0.86 and Se gives 0.97.", "Transition: the isotropic Eliashberg equations give 11.3 K with an assumed repulsion of μ* = 0.13 at the phonons' root mean square energy, 12.8 K with 0.10 and 9.9 K with 0.16. McMillan's formula gives 9.5 K, and Allen and Dynes's 11.1 K.", "The anisotropic equations, which let the gap vary over the Fermi surface as it can in a clean crystal, and follow the density of states away from the Fermi level, give 11.9 K. At a quarter of that temperature, the middle 90% of the states at the Fermi level have gaps of 2.31 to 2.48 meV, a spread of 7% of their mean.", "The coupling makes the electrons 1 + λ = 2.83 times as heavy, and with that their heat capacity over the temperature is γ = 69.10 mJ/(mol K²) per formula unit. The bands alone give a plasma energy of E = 0.9 eV and a Fermi speed of v = 0.12 × 10⁶ m/s, in the mean over directions. Without defects, the London penetration depth is then ħc√(1 + λ)/E = 357 nm. Mitrović's fit gives a superconducting gap of Δ = 2.3 meV for the isotropic transition, and so a coherence length of ħv/(πΔ(1 + λ)) = 3.81 nm.", "With an eighth of the points on the mesh for the Fermi surface, λ comes out 2% lower, and the transition 0.2 K lower. The full mesh's density of states is within 3% of the converged one. The phonons' own mesh wasn't refined. At q = (0.5, 0.5, 0.5) in the reciprocal axes of the cell that is given, where a distortion would double the primitive cell, the phonons are merely interpolated, so an instability there could be missed. Correcting the interpolated phonons on a finer mesh of k-points moves λ by an estimated 24%, so it is rougher than usual.", "Its λ is over 1.3, and one so large is often overstated. In our test, three compounds with one got about two to four times the λ that measurements give. The Fermi level lies on a narrow peak, where the density of states is 121% above its mean over about 0.2 eV either way. The smeared phonons don't feel that peak, and scattering would wash it out, so λ may be too high. Spin–orbit coupling is left out, which may matter with Bi."], "on_the_method": {"known_error": "In our tests on 39 superconductors it gave 0.3 to 5.5 times the measured transition temperature, and typically 1.3 times, on 20 its λ was typically 1.5 times the value inferred from experiment, and a few metals that hardly superconduct, or don't, got transitions of up to 12 K. Those runs had passed the checks that this one failed."}}, "run_times": {"this_property": ["r²SCAN single point, 2 runs (13 atoms): 14 s (3×3×3 k-mesh) and 35 s (6×6×6 k-mesh) on 4 vCPUs (Intel Xeon).", "r²SCAN relaxation (13 atoms, 5×5×5 k-mesh, 6 steps): 23 s on 16 vCPUs (Intel Xeon).", "r²SCAN DFPT electron–phonon coupling with its ground state, Boltzmann resistivity and Eliashberg equations (13 atoms, 108 k-points, 4-point q-mesh, 2,048-point fine k- and q-mesh): 45 min on 60 vCPUs (Intel Xeon).", "Together these used 46 vCPU-hours."]}}